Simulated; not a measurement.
{"material": "I4/mmm TaNi₂(001) on P6/mmm SrPd₅(10-10)", "family": "joints between two conductors", "design": {"substrate": "SrPd5", "film": "TaNi2", "fit": 1}, "method": "One abrupt interface between two stoichiometric slabs in vacuum, at 0 K, with the film strained to the substrate. Indices are on the axes of each space group's standard setting. Each crystal was relaxed beforehand in r²SCAN+rVV10 in VASP. The learned potential PET-MAD ranked its faces and endings, and with D3 chose the arrangement, and but for magnetic metals and some other magnets set the film's thinning and inner displacements and each slab's far face, which DFT holds as they are. r²SCAN+rVV10 in our DFT code (PAW, 480 eV, dipole correction) relaxed up to 6 Å on each side of the interface, and the same atoms of each slab alone, for up to three pairs of endings. The values are those of the pair with the highest work of separation less the cost of its two cuts, which is the potential's less what the bare slabs gain in DFT.", "check_against_measurements": {"summary": "The works were compared with published values for 30 pairs. The 6 pairs of solid elements, whose values rest on estimated surface energies, were 0.27 J/m² off (root mean square), but the 24 of a metal on a carbide, nitride or boride, mostly measured as liquid drops and then raised by 28% (the median by which the solid metals' calculated surface energies exceed their liquids' measured surface tensions), were 1.3 J/m² too high on average, and their differences hardly beat predicting none (1.15 against 1.26 J/m²). The work functions of 41 faces, nearly all of elements, were 0.31 eV off, and 0.11 eV too low on average. Works between other compounds, and the distance, are unchecked. About a fifth of the library was added after this comparison: most of its magnets, ordered alloys and semimetals, every crystal of over 24 atoms, and those with Pr, Nd or a noble gas.", "properties": {"work of separation": {"bar": "missed, with an error in a change of 1.18 J/m², against a bar of 0.45 and 1.44 for predicting no change", "least_change_taken_as_resolved": "1.45 J/m²"}, "contact potential": {"bar": "missed, with an error in a change of 0.41 eV, against a bar of 0.30 and 0.82 for predicting no change", "least_change_taken_as_resolved": "0.45 eV"}}}, "warnings": ["Nothing tests how far the two crystals would react in time, or whether this interface could be grown. Other faces, endings or oxygen contents can give very different values."], "caution": "Some of these results are doubtful; see the notes after them.", "substrate": {"formula": "SrPd5", "space_group": "P6/mmm", "lattice_lengths_A": [5.387, 5.387, 4.39], "face": "(10-10)", "cells_in_the_ending": 1, "outer_planes_before_relaxing": "Pd, Pd₂ at 0.8 Å, Pd at 1.6 Å", "on_the_relaxed_bare_face": "each element's outermost atom lies at a depth of 0.0 Å for Pd and 2.9 Å for Sr", "bare_work_function_eV": 5.33}, "film": {"formula": "TaNi2", "space_group": "I4/mmm", "lattice_lengths_A": [3.135, 3.135, 7.807], "face": "(001)", "cells_in_the_ending": 1, "outer_planes_before_relaxing": "Ni, Ta at 1.3 Å, Ni at 2.6 Å", "on_the_relaxed_bare_face": "each element's outermost atom lies at a depth of 0.0 Å for Ni and 1.2 Å for Ta", "note": "The lattice lengths are the unstrained crystal's, and the bare levels the strained film's.", "bare_work_function_eV": 5.2}, "fit": "7 cells of TaNi₂(001) on 3 of SrPd₅(10-10), with [1-20] along [1-213], in 71.0 Å² and 117 atoms; the film is strained by +4.0% and −0.9% in the plane and −0.8% along its normal", "values": {"work_of_separation_J_per_m2": 4.24, "shortest_distance_across_A": 2.38, "contact_potential_eV": -0.13}, "standard_errors": {}, "definitions": {"work_of_separation_J_per_m2": "The energy to part the interface into two relaxed slabs, with the film still strained.", "shortest_distance_across_A": "The shortest distance between an atom of the substrate and one of the film.", "contact_potential_eV": "The film's work function less the substrate's, on the bare faces that join."}, "search": ["the learned potential PET-MAD, with D3's dispersion, relaxed 32 placings of 2 pairs of endings, and has a work of separation of 4.46 J/m² for this one", "SrPd₅ ends, before relaxing and in one cell of its face, in Pd, Pd₂ at 0.8 Å, Pd at 1.6 Å", "TaNi₂ ends, before relaxing and in one cell of its face, in Ni, Ta at 1.3 Å, Ni at 2.6 Å"], "other_endings": [], "bonding": "shortest distance across 2.38 Å (Ni–Pd, the film's atom first); contacts within 1.17 times their covalent radii and 0.7 Å of both atoms' shortest: Ni–Pd 36.6 per nm² at 2.38–3.07 Å, Ta–Pd 8.5 per nm² at 2.58–3.06 Å", "structure": {"cell_A": [[4.39, 5.387, 0.0], [-8.781, 5.387, 0.0], [0.0, 0.0, 38.4]], "symbols": "Sr Pd Pd Pd Pd Pd Sr Pd Pd Pd Pd Pd Sr Pd Pd Pd Pd Pd Sr Pd Pd Pd Pd Pd Sr Pd Pd Pd Pd Pd Sr Pd Pd Pd Pd Pd Sr Pd Pd Pd Pd Pd Sr Pd Pd Pd Pd Pd Sr Pd Pd Pd Pd Pd Ni Ta Ni Ni Ta Ni Ni Ta Ni Ni Ta Ni Ni Ta Ni Ni Ta Ni Ni Ta Ni Ni Ta Ni Ni Ta Ni Ni Ta Ni Ni Ta Ni Ni Ta Ni Ni Ta Ni Ni Ta Ni Ni Ta Ni Ni Ta Ni Ni Ta Ni Ni Ta Ni Ni Ta Ni Ni Ta Ni Ni Ta Ni", "substrate_atoms": 54, "positions_from_the_learned_potential_A": [[-4.39, 8.08, 7.39], [-6.59, 5.39, 7.24], [-4.39, 5.39, 8.8], [-2.19, 6.73, 9.57], [-2.19, 9.42, 9.57], [-4.39, 8.08, 10.38], [-8.78, 5.39, 11.91], [-2.2, 8.08, 11.9], [-4.39, 8.08, 13.44], [-2.2, 9.43, 14.22], [-2.2, 6.73, 14.22], [-0.03, 0.02, 15.01], [-4.33, 8.15, 16.55], [-6.58, 5.24, 16.54], [-4.23, 5.49, 17.86], [-1.87, 6.59, 19.27], [-3.6, 9.83, 19.68], [-4.45, 7.32, 19.71], [0.0, 2.69, 7.39], [2.19, 5.39, 7.24], [-4.39, 10.77, 8.8], [-6.58, 6.73, 9.57], [2.2, 4.04, 9.57], [0.0, 2.69, 10.38], [0.0, 5.39, 11.91], [-6.59, 8.08, 11.9], [0.0, 2.69, 13.44], [2.2, 4.04, 14.22], [-6.59, 6.73, 14.22], [-0.01, 5.44, 14.87], [0.02, 2.83, 16.39], [2.0, 5.42, 16.54], [-0.18, 0.35, 17.74], [-6.67, 6.61, 18.69], [2.4, 3.91, 18.76], [0.04, 2.65, 19.47], [-4.39, 2.69, 7.39], [-2.2, 5.39, 7.24], [0.0, 5.39, 8.8], [-2.19, 1.35, 9.57], [-2.19, 4.04, 9.57], [-4.39, 2.69, 10.38], [-4.39, 5.39, 11.91], [-2.2, 2.69, 11.9], [-4.39, 2.69, 13.44], [-2.2, 4.04, 14.22], [2.2, 6.73, 14.22], [-4.35, 5.37, 15.08], [0.04, 7.99, 16.69], [-2.0, 5.38, 16.62], [0.03, 5.14, 18.32], [2.06, 6.57, 19.21], [-2.36, 3.86, 19.17], [-5.28, 3.89, 19.58], [-6.39, 5.89, 31.16], [-4.51, 7.04, 29.96], [-6.39, 5.89, 28.63], [-4.51, 7.05, 27.37], [-6.39, 5.89, 26.07], [-3.9, 10.14, 24.82], [-6.43, 5.96, 23.53], [-4.51, 7.06, 22.31], [-6.35, 5.94, 21.03], [-0.75, 1.27, 31.16], [1.14, 2.42, 29.96], [-0.74, 1.27, 28.63], [1.14, 2.43, 27.37], [-0.74, 1.27, 26.07], [1.72, 5.52, 24.75], [-0.77, 1.34, 23.45], [1.1, 2.44, 22.1], [-0.64, 0.9, 20.98], [0.51, 7.43, 31.16], [-2.0, 3.19, 29.96], [0.51, 7.43, 28.63], [-2.0, 3.2, 27.37], [0.51, 7.43, 26.07], [-1.31, 6.24, 24.78], [0.56, 7.53, 23.45], [-2.0, 3.18, 21.88], [0.36, 7.38, 20.86], [-2.63, 8.2, 31.16], [-5.14, 3.96, 29.96], [-2.63, 8.2, 28.63], [-5.13, 3.97, 27.37], [-2.62, 8.2, 26.07], [-4.48, 7.0, 24.82], [-2.58, 8.18, 23.59], [-5.12, 3.99, 22.23], [-2.53, 8.12, 21.15], [-5.76, 8.96, 31.16], [-3.88, 10.12, 29.96], [-5.76, 8.97, 28.63], [-3.88, 10.12, 27.37], [-5.76, 8.97, 26.07], [1.1, 2.45, 24.77], [-5.81, 8.95, 23.54], [-3.83, 10.07, 22.3], [-5.78, 9.04, 21.07], [-0.12, 4.35, 31.16], [1.76, 5.5, 29.96], [-0.12, 4.35, 28.63], [1.77, 5.51, 27.37], [-0.11, 4.35, 26.07], [-1.97, 3.17, 24.77], [-0.18, 4.26, 23.39], [1.74, 5.54, 22.19], [-0.1, 4.69, 20.81], [-3.25, 5.12, 31.16], [-1.37, 6.27, 29.96], [-3.25, 5.12, 28.63], [-1.37, 6.28, 27.37], [-3.25, 5.12, 26.07], [-5.13, 4.02, 24.8], [-3.17, 5.0, 23.48], [-1.37, 6.27, 22.24], [-3.37, 5.25, 20.96]], "relaxed_positions_A": [[-4.39, 8.08, 7.39], [-6.59, 5.39, 7.24], [-4.39, 5.39, 8.8], [-2.19, 6.73, 9.57], [-2.19, 9.42, 9.57], [-4.39, 8.08, 10.38], [-8.78, 5.39, 11.91], [-2.2, 8.08, 11.9], [-4.39, 8.08, 13.44], [-2.2, 9.43, 14.22], [-2.2, 6.73, 14.22], [-0.02, 0.02, 15.01], [-4.35, 8.15, 16.53], [-6.57, 5.2, 16.57], [-4.23, 5.51, 17.88], [-1.91, 6.63, 19.24], [-3.62, 9.82, 19.68], [-4.46, 7.31, 19.75], [0.0, 2.69, 7.39], [2.19, 5.39, 7.24], [-4.39, 10.77, 8.8], [-6.58, 6.73, 9.57], [2.2, 4.04, 9.57], [0.0, 2.69, 10.38], [0.0, 5.39, 11.91], [-6.59, 8.08, 11.9], [0.0, 2.69, 13.44], [2.2, 4.04, 14.22], [-6.59, 6.73, 14.22], [-0.01, 5.45, 14.87], [0.02, 2.83, 16.38], [1.99, 5.42, 16.56], [-0.17, 0.35, 17.72], [-6.69, 6.61, 18.7], [2.41, 3.91, 18.78], [0.03, 2.64, 19.48], [-4.39, 2.69, 7.39], [-2.2, 5.39, 7.24], [0.0, 5.39, 8.8], [-2.19, 1.35, 9.57], [-2.19, 4.04, 9.57], [-4.39, 2.69, 10.38], [-4.39, 5.39, 11.91], [-2.2, 2.69, 11.9], [-4.39, 2.69, 13.44], [-2.2, 4.04, 14.22], [2.2, 6.73, 14.22], [-4.35, 5.37, 15.09], [0.04, 8.0, 16.67], [-2.0, 5.37, 16.63], [0.03, 5.15, 18.34], [2.08, 6.6, 19.18], [-2.35, 3.89, 19.18], [-5.29, 3.9, 19.6], [-6.4, 5.88, 31.15], [-4.51, 7.03, 29.95], [-6.39, 5.88, 28.62], [-4.51, 7.04, 27.36], [-6.39, 5.88, 26.07], [-3.9, 10.11, 24.81], [-6.44, 5.96, 23.52], [-4.53, 7.07, 22.32], [-6.35, 5.91, 21.03], [-0.75, 1.26, 31.15], [1.13, 2.41, 29.95], [-0.75, 1.26, 28.62], [1.13, 2.42, 27.36], [-0.75, 1.26, 26.07], [1.72, 5.52, 24.75], [-0.78, 1.32, 23.44], [1.09, 2.43, 22.08], [-0.66, 0.89, 20.98], [0.5, 7.42, 31.15], [-2.0, 3.18, 29.95], [0.51, 7.42, 28.62], [-2.0, 3.19, 27.36], [0.51, 7.42, 26.07], [-1.32, 6.24, 24.77], [0.55, 7.5, 23.44], [-2.0, 3.17, 21.9], [0.37, 7.39, 20.86], [-2.63, 8.19, 31.15], [-5.14, 3.95, 29.95], [-2.63, 8.19, 28.62], [-5.14, 3.96, 27.36], [-2.63, 8.19, 26.07], [-4.5, 7.01, 24.81], [-2.58, 8.15, 23.59], [-5.1, 3.97, 22.23], [-2.55, 8.11, 21.16], [-5.77, 8.96, 31.15], [-3.89, 10.11, 29.95], [-5.77, 8.96, 28.62], [-3.88, 10.12, 27.36], [-5.76, 8.96, 26.07], [1.1, 2.43, 24.76], [-5.83, 8.96, 23.53], [-3.82, 10.05, 22.3], [-5.78, 9.04, 21.07], [-0.12, 4.34, 31.15], [1.76, 5.49, 29.95], [-0.12, 4.34, 28.62], [1.76, 5.5, 27.36], [-0.12, 4.34, 26.07], [-1.98, 3.17, 24.76], [-0.15, 4.26, 23.39], [1.73, 5.54, 22.18], [-0.13, 4.68, 20.81], [-3.26, 5.11, 31.15], [-1.38, 6.26, 29.95], [-3.26, 5.11, 28.62], [-1.38, 6.27, 27.36], [-3.26, 5.11, 26.07], [-5.14, 4.01, 24.79], [-3.17, 5.02, 23.48], [-1.39, 6.27, 22.24], [-3.35, 5.25, 20.98]], "largest_force_eV_per_A": 0.019}, "notes_on_the_results": {"warnings": ["The joined cell has rearranged, moving an atom of Pd in SrPd₅ by 1.7 Å, and another search could end elsewhere."]}, "run_times": ["structure search with the learned potential PET-MAD and D3 (117 atoms): 177 s on 16 vCPUs (AMD EPYC).", "r²SCAN+rVV10 relaxation of a slab in our DFT code, 3 runs (54 to 117 atoms): 53 to 364 s each on 16 vCPUs (AMD EPYC, Intel Xeon).", "r²SCAN+rVV10 single point of a slab in our DFT code, 3 runs (54 to 117 atoms): 52 to 632 s each on 16 vCPUs (AMD EPYC, Intel Xeon)."]}